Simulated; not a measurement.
{"subject": "Diffusion of one Ru adatom on TiN(111), with a full layer of O in the places of the next N, and H on one O in three", "series": ["Adatoms on TiN(111), with a full layer of O in the places of the next N, and H on one O in three, in which the adatom changes"], "substrate": "The cell has Ti₄₈H₄N₃₆O₂₄ and one adatom, in 10.35 × 10.35 Å at 120°, and is 25.8 Å high. The slab was cut from the bulk crystal, with 7 atomic layers, of which 4 are Ti. The lowest 3 are held at the bulk's places. A held layer of O covers its back. Its lattice constants are r²SCAN+rVV10's. The full, ordered layer is an idealised ending. The clean slab was relaxed in each semilocal method, also from one random shake, which found nothing lower by over 0.02 eV.", "method": {"r²SCAN+rVV10": "Plane-wave PAW in the DFT code, with a cutoff of 570 eV (the middle of a smooth one), 3 × 3 k-points centred on Γ, Gaussian smearing of 0.15 eV extrapolated to zero, and a dipole correction. Spin is collinear, with a free moment. Each site and saddle is converged to 0.03 eV/Å on DFT's own forces, and each saddle's DFT curvature along its path is negative or nearly zero, unless a doubt says otherwise. Forces had an SCF tolerance of 1e-6 eV an atom, which is looser than the default. Each energy had the default, and the program's search for lower electronic states.", "rev-vdW-DF2": "Converged in the same way in the same cell, with a cutoff of 510 eV. r²SCAN+rVV10's points didn't give its barriers, so it had a search of its own, from those paths.", "RPBE": "Converged in the same way in the same cell, with a cutoff of 510 eV. r²SCAN+rVV10's points didn't give its barriers, so it had a search of its own, from those paths.", "search": "The learned potential PET-MAD-S v1.6.0, corrected to this case's 160 r²SCAN+rVV10 points, proposed the structures. From 10 unlike places it found 22 sites and traced 81 paths between sites. Exchange with the surface's atoms isn't covered. Every energy here is DFT's, but which sites a saddle joins, and the stability of each point in other directions, rest on that corrected potential. Two uncorrected potentials also relaxed starts on and between the surface's caps, and gave no new low site.", "left_out": "The energies have no zero-point or thermal part, and no spin–orbit coupling. The cell is neutral, and the surface has no defects but those named."}, "known_errors": ["Against 87 measured barriers on flat faces, mostly of metals, r²SCAN+rVV10's median error is 26% (0.08 eV), more often too high than too low, which misses our mark of 20%. Between cases that share an adatom or a substrate and differ by over 0.1 eV, it has the right order in 169 of 186 pairs, with a mean error of 47% of the mean difference. The measurements have errors too, and those of different laboratories sometimes differ severalfold. Only 9 of them aren't on metals (Ge(001), Si(001), TiO2(110), graphene), and there the median error is 31% (0.09 eV), or 26% in PBEsol.", "Against 26 measured adsorption energies of metal atoms, nearly all on metals, r²SCAN+rVV10's median error is 26% (0.53 eV; always guessing the measured median gives 15%), and it binds too strongly in 21. That misses our mark of 10%.", "A harder search from other starts, begun on another potential, was made for 19 random cases of this sort (4 slower ones, on the less symmetric faces above all, had not ended, and may do worse). It changed 1 of 18 barriers by over 0.03 eV (+0.12 eV), and 3 more had a value in only one of the searches. Rearranged structures are only met by chance, and it met one over 0.1 eV below the usual search's lowest in 4 of those cases. In one its lowest site was 0.1 eV (3%) lower.", "Thicker or wider slabs of this sort weren't tried with an adatom."], "meanings": "An adsorption energy is from the clean slab and the free atom, and is negative where the atom binds. A barrier for hopping is the highest saddle on the lowest route that was found from the adatom's lowest site to a copy of it, less that site's energy. A structure counts as rearranged, and not as a site, if an atom of the slab has left its place, or if the adatom lies over 2 Å below where it would touch the slab from above (by covalent radii). Hydrogen isn't counted in that height, and at a site the hydrogens may have turned, and one may have left its atom, by up to 4.2 Å.", "doubts": ["Some of these results are doubtful; see the notes after them."], "energies_eV": {"adsorption energy": {"r²SCAN+rVV10": -3.162, "rev-vdW-DF2": -3.588, "RPBE": -2.373}, "adsorption energy in the rearranged structure": {"r²SCAN+rVV10": -3.878}}, "not_found": ["r²SCAN+rVV10 has no barrier for hopping in the easiest direction, as it didn't converge on a saddle at the top of the path.", "rev-vdW-DF2 has no barrier for hopping in the easiest direction, as the paths that were tried lead down into a rearranged structure.", "RPBE has no barrier for hopping in the easiest direction, as it didn't converge on a saddle at the top of the path."], "agreement_between_methods": ["The adsorption energy spans 1.215 eV among these 3 methods, or 40% of their mean size.", "They agree on the sign of each energy that more than one of them gives."], "sites_and_saddles_in_r²SCAN+rVV10": {"lowest site": {"nearest_neighbours_A": "1 H at 1.60, 1 O at 2.05, 1 O at 2.06, 1 O at 2.18, 1 Ti at 2.48, 2 Ti at 2.70", "height_over_the_clean_slab's_outermost_atom_A": -0.03, "most_displaced_atom_of_the_slab_but_any_H_that_keeps_its_bond": "H, by 3.32 Å, with its neighbours 1 Ru at 1.60 Å", "adatom's_Bader_charge_e": 0.66, "adatom's_Hirshfeld_moment_muB": 0.99, "cell's_moment_muB": 1.07, "change_in_the_work_function_eV": 0.27, "atoms_around_the_adatom_A": "Ru 0.00 0.00 0.00; H -0.67 -1.16 0.87; O -1.80 0.22 -0.96; O 1.09 -1.45 -0.96; O 0.97 1.67 -1.01; Ti -0.74 -1.28 -1.99; Ti 1.81 0.12 -2.00; Ti -0.80 1.63 -2.00; N 0.08 0.13 -3.23; H -1.63 -2.83 0.02; O -1.66 -2.88 -0.94; O -1.65 3.12 -1.04; O 3.53 0.13 -1.04; Ti -3.39 0.06 -2.08; Ti 1.75 -2.91 -2.08; Ti 1.82 3.16 -2.01"}, "other site 1": {"energy_over_the_lowest_site_eV": 0.063, "nearest_neighbours_A": "1 H at 1.59, 1 O at 2.04, 1 O at 2.05, 1 O at 2.20, 1 Ti at 2.45, 1 Ti at 2.68, 1 Ti at 2.72", "height_over_the_clean_slab's_outermost_atom_A": -0.03, "most_displaced_atom_of_the_slab_but_any_H_that_keeps_its_bond": "H, by 1.79 Å, with its neighbours 1 Ru at 1.59 Å", "adatom's_Bader_charge_e": 0.63, "adatom's_Hirshfeld_moment_muB": 1.01, "cell's_moment_muB": 1.13, "change_in_the_work_function_eV": 0.18, "atoms_around_the_adatom_A": "Ru 0.00 0.00 0.00; H 1.35 0.01 0.83; O 0.71 1.65 -0.97; O 0.70 -1.68 -0.96; O -1.96 -0.02 -1.00; Ti 1.54 -0.02 -1.90; Ti -1.03 1.47 -1.99; Ti -1.00 -1.47 -2.06; N -0.15 -0.01 -3.22; O 3.30 -0.02 -1.06; H -1.93 -3.10 0.03; O -1.89 2.97 -1.04; O -1.90 -3.02 -0.93; Ti 1.60 3.03 -2.00; Ti 1.51 -3.06 -2.09; Ti -3.61 -0.09 -2.09"}, "other site 2": {"energy_over_the_lowest_site_eV": 0.118, "nearest_neighbours_A": "1 H at 1.58, 1 O at 2.06, 1 O at 2.07, 1 O at 2.24, 1 Ti at 2.30, 1 Ti at 2.49, 1 Ti at 2.69", "height_over_the_clean_slab's_outermost_atom_A": -0.25, "most_displaced_atom_of_the_slab_but_any_H_that_keeps_its_bond": "H, by 3.71 Å, with its neighbours 1 Ru at 1.58 Å", "adatom's_Bader_charge_e": 0.35, "adatom's_Hirshfeld_moment_muB": 0.0, "change_in_the_work_function_eV": 0.42, "atoms_around_the_adatom_A": "Ru 0.00 0.00 0.00; H 1.47 -0.14 0.57; O 0.17 -2.04 -0.17; O 0.50 1.88 -0.69; O -2.08 0.17 -0.80; Ti 1.42 0.23 -1.80; Ti -1.15 -1.39 -1.71; Ti -1.14 1.60 -1.84; H -0.25 -2.71 0.39; N -0.34 0.19 -3.06; O 3.20 0.21 -0.87; Ti 1.38 -2.88 -1.72; O -2.13 -2.85 -0.85; H -2.08 3.21 0.24; O -2.07 3.17 -0.72; Ti 1.37 3.20 -1.74; N 2.22 -1.31 -3.00; N -0.34 -2.82 -3.00; N 2.25 1.70 -3.04; Ti -3.74 0.23 -1.88"}, "rearranged structure": {"energy_over_the_lowest_site_eV": -0.716, "nearest_neighbours_A": "1 H at 1.58, 1 H at 1.59, 1 O at 1.99, 1 O at 2.17, 1 O at 2.20, 1 Ti at 2.56, 1 Ti at 2.65, 1 Ti at 2.80", "height_over_the_clean_slab's_outermost_atom_A": 0.03, "most_displaced_atom_of_the_slab_but_any_H_that_keeps_its_bond": "H, by 4.32 Å, with its neighbours 1 Ru at 1.59 Å", "adatom's_Bader_charge_e": 0.7, "adatom's_Hirshfeld_moment_muB": 0.0, "change_in_the_work_function_eV": 0.98, "atoms_around_the_adatom_A": "Ru 0.00 0.00 0.00; H 1.30 0.12 0.89; H -0.52 1.18 0.93; O 0.81 1.47 -1.07; O 0.78 -1.72 -1.07; O -1.91 -0.16 -1.08; Ti 1.62 -0.13 -1.98; Ti -0.93 1.31 -2.10; Ti -0.97 -1.62 -2.07; N -0.08 -0.13 -3.29; H -1.79 2.83 -0.04; O -1.83 2.87 -1.00; O 3.37 -0.12 -1.13; O -1.82 -3.11 -1.11; Ti 1.67 2.93 -2.07; Ti 1.65 -3.16 -2.07; Ti -3.55 -0.06 -2.15"}}, "in_the_other_searches": {"rev-vdW-DF2": {"lowest site": {"nearest_neighbours_A": "1 H at 1.62, 2 O at 2.04, 1 O at 2.13, 1 Ti at 2.47, 1 Ti at 2.60, 1 Ti at 2.61", "size_of_the_adatom's_moment_muB": 0.05}}, "RPBE": {"lowest site": {"nearest_neighbours_A": "1 H at 1.61, 2 O at 2.07, 1 O at 2.18, 1 Ti at 2.54, 2 Ti at 2.72", "size_of_the_adatom's_moment_muB": 0.9}}}, "clean_surface": {"work_function_eV": {"r²SCAN+rVV10": 3.55, "rev-vdW-DF2": 3.85, "RPBE": 3.57}, "top_layer's_d_band_centre_from_the_Fermi_level_eV": {"r²SCAN+rVV10": {"Ti": 0.75}}}, "free_atom": {"moment_muB": {"r²SCAN+rVV10": 4.0, "rev-vdW-DF2": 4.0, "RPBE": 4.0}}, "notes_on_the_results": {"doubts": ["r²SCAN+rVV10 converged on a lower minimum than the one given, which the search's last paths don't include, so it may have missed a lower site.", "RPBE converged on a lower minimum than the one given, which the search's last paths don't include, so it may have missed a lower site.", "The search met a structure in which the atom has gone beneath the surface, or displaced or reacted with its atoms, and which is 0.72 eV lower in r²SCAN+rVV10 and 0.63 eV lower in rev-vdW-DF2. So any barriers are those of a metastable adatom, and the barrier to that structure, which wasn't calculated, may be lower.", "In r²SCAN+rVV10 and RPBE a path between sites that is lower than the hop leads down into a rearranged structure, on the corrected potential. It wasn't counted as a hop, so the atom may well sink or react before it hops, and no rates are given.", "At the lowest site one O–H bond has gone from 0.96 to 3.78 Å, with that H 1.60 Å from the adatom. So the adsorption energy includes a partial or whole reaction with the surface, and a hop may break and remake such bonds."]}, "run_times": ["r²SCAN+rVV10 relaxation of a clean slab (112 atoms): 1,035 s on 16 vCPUs (Intel Xeon).", "search for sites and paths on the learned potential PET-MAD-S v1.6.0 (113 atoms): 4,633 s on 8 vCPUs (AMD EPYC).", "r²SCAN+rVV10 single points that steer the search in the DFT code, 39 runs (113 atoms): 155 to 1,764 s each on 16 vCPUs (AMD EPYC, AMD EPYC 9755, Intel Xeon, Intel Xeon 6975P-C).", "search for sites and paths on the learned potential PET-MAD-S v1.6.0, corrected to the DFT points so far, 28 runs (113 atoms): 2,457 to 19,117 s each on 16 vCPUs (AMD EPYC, Intel Xeon).", "r²SCAN+rVV10 points that settle a minimum, and its search for lower states, in the DFT code, 9 runs (113 atoms): 810 to 11,389 s each on 16 vCPUs (AMD EPYC, Intel Xeon, Intel Xeon Platinum 8375C, Intel Xeon Platinum 8488C).", "r²SCAN+rVV10 points that settle a saddle, and its search for lower states, in the DFT code, 8 runs (113 atoms): 780 to 3,318 s each on 16 vCPUs (AMD EPYC, Intel Xeon).", "search for sites between the caps, on the learned potential PET-MAD-S v1.6.0 (113 atoms): 69 s on 16 vCPUs (Intel Xeon).", "search for sites between the caps, on the learned potential PET-OMAD-S v1.0.0 (113 atoms): 156 s on 16 vCPUs (AMD EPYC).", "r²SCAN+rVV10 single point of a clean slab, with the search for lower states, in the DFT code (112 atoms): 778 s on 16 vCPUs (AMD EPYC).", "r²SCAN+rVV10 states of a free atom in the DFT code (1 atoms): 60 s on 8 vCPUs (AMD EPYC).", "rev-vdW-DF2 relaxation of a clean slab, 2 runs (112 atoms): 41 to 422 s each on 16 vCPUs (AMD EPYC).", "rev-vdW-DF2 single point of a clean slab, with the search for lower states, in the DFT code (112 atoms): 1,004 s on 16 vCPUs (Intel Xeon).", "rev-vdW-DF2 states of a free atom in the DFT code (1 atoms): 30 s on 8 vCPUs (AMD EPYC).", "rev-vdW-DF2 points that settle a minimum, and its search for lower states, in the DFT code, 4 runs (113 atoms): 760 to 1,131 s each on 16 vCPUs (AMD EPYC, AMD EPYC 9755, Intel Xeon 6975P-C).", "rev-vdW-DF2 single points that steer the search in the DFT code, 22 runs (113 atoms): 259 to 1,359 s each on 16 vCPUs (AMD EPYC 9755, Intel Xeon 6975P-C, Intel Xeon Platinum 8375C, Intel Xeon Platinum 8488C).", "rev-vdW-DF2 points that settle a saddle, and its search for lower states, in the DFT code, 3 runs (113 atoms): 755 to 1,758 s each on 16 vCPUs (AMD EPYC 9755).", "search for sites and paths on the learned potential PET-OMat-S v1.0.0, corrected to the DFT points so far (113 atoms): 660 s on 16 vCPUs (AMD EPYC).", "search for sites and paths on the learned potential PET-OMat-S v1.0.0, corrected to the DFT points so far, 2 runs (113 atoms): 424 to 584 s each on 8 vCPUs (Intel Xeon).", "RPBE relaxation of a clean slab, 2 runs (112 atoms): 40 to 530 s each on 16 vCPUs (AMD EPYC).", "RPBE single point of a clean slab, with the search for lower states, in the DFT code (112 atoms): 351 s on 16 vCPUs (Intel Xeon).", "RPBE states of a free atom in the DFT code (1 atoms): 18 s on 8 vCPUs (AMD EPYC).", "RPBE points that settle a minimum, and its search for lower states, in the DFT code, 4 runs (113 atoms): 436 to 1,190 s each on 16 vCPUs (AMD EPYC, AMD EPYC 9755, Intel Xeon 6975P-C).", "RPBE single points that steer the search in the DFT code, 35 runs (113 atoms): 156 to 613 s each on 16 vCPUs (AMD EPYC 9755, Intel Xeon 6975P-C, Intel Xeon Platinum 8488C).", "RPBE points that settle a saddle, and its search for lower states, in the DFT code, 12 runs (113 atoms): 410 to 1,732 s each on 16 vCPUs (AMD EPYC 9755, Intel Xeon 6975P-C).", "RPBE single points that steer the search in the DFT code, 10 runs (113 atoms): 13 to 24 s each on one H100.", "RPBE points that settle a minimum, and its search for lower states, in the DFT code, 4 runs (113 atoms): 58 to 129 s each on one H100.", "RPBE points that settle a saddle, and its search for lower states, in the DFT code, 6 runs (113 atoms): 39 to 207 s each on one H100."]}